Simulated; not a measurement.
{"formula": "Ca2Rh5InSi2", "space_group": "P4/mbm", "property": "relaxed structure and formation energy", "method": {"name": "r²SCAN", "program": "dft", "known_error": "On alloys and other crystals with few anions or none in our tests, it missed measured formation enthalpies by 0.05 eV per atom and volumes by 1.5% on average. Its competing phases and elements may have used any of our builds. Put on one zero, their energies agreed within 0.13 meV per atom in nine of ten, but about one magnetic run in fifty ended in another state."}, "notes": ["A learned potential took the relaxation's first steps, and DFT finished it. No distortion of lower symmetry was looked for, except any that an order of spins or orbitals brings, so the crystal may be unstable against one.", "The hull is built from a list of measured and predicted phases of these elements, in the same method. Most of those were relaxed by a learned potential and then loosely by DFT, which in a few left the potential's cell as it was.", "In our tests the cohesive energies of 22 transition metals missed by 0.4 eV per atom on average, and a compound carries its elements' errors in proportion.", "The states at the Fermi level are averaged over about 0.1 eV.", "A label such as Rh1 counts that element's sites, in the structure's order.", "The formation energy is relative to fcc Ca, fcc Rh, tetragonal In and diamond Si.", "Our list of phases has no other structure of this formula, so none was compared."], "structure": {"cell": {"a": 9.995, "c": 3.311}, "sites": [["Ca", "4g", 0.1743, 0.6743, 0], ["Rh", "2c", 0, 0.5, 0.5], ["Rh", "8j", 0.0694, 0.217, 0.5], ["In", "2a", 0, 0, 0], ["Si", "4g", 0.376, 0.876, 0]], "relaxed_in": "r²SCAN", "before_relaxation": {"source": "a calculated one from the Alexandria database", "space_group": "P4/mbm", "cell": {"a": 10.048, "c": 3.353}, "sites": [["Ca", "4g", 0.1744, 0.6744, 0], ["Rh", "2c", 0, 0.5, 0.5], ["Rh", "8j", 0.0692, 0.2167, 0.5], ["In", "2a", 0, 0, 0], ["Si", "4g", 0.3759, 0.8759, 0]]}}, "values": {"formation_energy_eV_per_atom": -0.845, "energy_above_hull_meV_per_atom": 0, "cohesive_energy_eV_per_atom": 5.16, "band_gap_eV": 0.0, "states_at_fermi_level_per_eV_per_atom": 0.35, "unenhanced_sommerfeld_coefficient_mJ_per_K2_per_mol_of_atoms": 0.82, "density_g_per_cm3": 7.69, "volume_Å3_per_atom": 16.54, "magnetic_order": "none", "dimensions_of_bonding": 3, "is_polar": false, "nearest_neighbours_Å": {"Rh–Si": 2.36, "Rh–In": 2.82, "Ca–Si": 2.85}, "neighbours": {"Ca": "3 Si (1 at 2.85 and 2 at 3.02 Å), 10 Rh (2 at 2.97, 4 at 3.08 and 4 at 3.14 Å) and 2 Ca at 3.31 Å", "Rh1": "4 Si at 2.41 Å, 4 Rh at 2.91 Å and 4 Ca at 2.97 Å", "Rh2": "2 Si at 2.36 Å (89° apart), 2 In at 2.82 Å, 2 Rh at 2.91 and 3.02 Å and 4 Ca (2 at 3.08 and 2 at 3.14 Å)", "In": "8 Rh at 2.82 Å [cube]", "Si": "6 Rh (4 at 2.36 and 2 at 2.41 Å) and 3 Ca (1 at 2.85 and 2 at 3.02 Å)"}, "shortest_distances_of_other_pairs_Å": {"In–In": 3.31, "Si–Si": 3.31, "Ca–In": 3.69, "In–Si": 3.96}, "lowest_mixture_of_other_formulas": [{"formula": "CaRh3Si2", "space_group": "Imma", "share_of_atoms": 0.6, "formation_energy_eV_per_atom": -0.993, "structure_is_from": "our own calculations"}, {"formula": "CaRh6In5", "space_group": "Cmmm", "share_of_atoms": 0.133, "formation_energy_eV_per_atom": -0.546, "structure_is_from": "Alexandria"}, {"formula": "CaRhIn", "space_group": "Pnma", "share_of_atoms": 0.133, "formation_energy_eV_per_atom": -0.614, "structure_is_from": "the Materials Project"}, {"formula": "CaRh2", "space_group": "P6_3/mmc", "share_of_atoms": 0.133, "formation_energy_eV_per_atom": -0.448, "structure_is_by_analogy": true}], "energy_above_that_mixture_meV_per_atom": -35}, "notes_on_the_results": {"notes": ["The relaxed crystal is itself among the listed phases, one from Alexandria.", "No lower state came from starting with parallel spins."]}, "run_times": {"relaxation_and_ground_state": ["The learned potential PET-MAD, first guess at the structure, which DFT may not use (20 atoms): 9 s on 4 vCPUs (AMD EPYC).", "r²SCAN single point, 2 runs (20 atoms): 16 s (108 k-points, light settings) and 24 s (32 k-points, spin-polarised) on 4 vCPUs (Intel Xeon).", "r²SCAN single point, 3 runs (20 atoms): from 6 s (108 k-points, spin-polarised, light settings) to 18 s (288 k-points) on 16 vCPUs, summing to 32 s.", "r²SCAN relaxation, 2 runs (20 atoms): 13 s (108 k-points, 5 steps) and 20 s (288 k-points, 4 steps) on 16 vCPUs (Intel Xeon).", "r²SCAN single point with band energies (20 atoms, 144 k-points, bands at 84 k-points): 26 s on 16 vCPUs (Intel Xeon).", "Together these used 28 vCPU-minutes."]}}